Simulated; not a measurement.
{"film": "Co", "face": "Co(0001)", "precursor": "Co(iPr-amd)2", "co_reactants": ["Si2H6"], "abbreviations": {"HiPr-amd": "N,N'-diisopropylacetamidine, C8H18N2", "iPr-amd": "N,N'-diisopropylacetamidinate, C8H17N2"}, "about": "A calculated cycle of thermal atomic layer deposition (ALD), in growth on one face of the film itself, so it says nothing of nucleation on another material. Its values are calculated, and use a measurement only where they say so. The precursor and the process may never have been tried, and volatility wasn't calculated. * marks an adsorbed species, (g) a gas and (s) a solid. Formulas show which atoms are joined, and no multiple bonds.", "caveat": "In rev-vdW-DF2's tests of this slab with Cl, CO and an adatom, a finer k-mesh than the energies' moved an energy of adsorption by up to 0.02 eV (1.2%), a wider cell (where the site was the same) by 0.01 eV (0.7%), and more held layers by 0.02 eV (0.9%), where the percentages are of those energies' mean size. r²SCAN+rVV10 makes the clean slab a stronger magnet than rev-vdW-DF2 does (1.80 μB an atom against 1.67), and can stand apart on it: counted from CH₄ and H₂, it puts a C atom 0.67 eV higher, against at most 0.13 on the pure metals without spin.", "series": ["Thermal ALD on Co(0001) with Si2H6, in which the metal's precursor changes", "Thermal ALD on Co(0001) from Co(iPr-amd)2, in which the co-reactant changes", "Thermal ALD from Co(iPr-amd)2 and Si2H6, in which the film or its face changes"], "conditions": "Co(iPr-amd)2 at 10 Pa for 2 s, then Si2H6 at 100 Pa for 10 s, each followed by 5 s in vacuum.", "method": {"slab": "The slab was cut from the crystal at rev-vdW-DF2's lattice (a = 2.478, c = 4.003 Å), and is 6.0 Å thick, with its lowest 50% of atoms held. It's a magnet in rev-vdW-DF2, with up to 1.7 μB on an atom, and the learned potentials that proposed its structures take no spin.", "dft": "Plane-wave PAW DFT in our DFT code. Each adsorbed fragment and each step was calculated alone on a slab about 11 to 14 Å wide. Learned potentials proposed poses and paths, and rev-vdW-DF2 gave the structures and the adsorbates' harmonic vibrations. r²SCAN+rVV10, optB88-vdW and RPBE are single points on those. optB88-vdW is close kin to rev-vdW-DF2, so their agreement shows little. RPBE has no dispersion, and can leave a molecule unbound on those structures, which acts as a false barrier to its landing, so its kinetics means little for bulky precursors.", "network": "The steps were listed by rule: the loss of each ligand, the scissions of small fragments, chosen transfers of H and of ligands, and the ways to volatile products. A step outside that list may be faster. A metal complex or silane that any of our cycles doses is taken only in the pose in which it lands, even where a step makes it on the face. Some have a form that is lower by 0.2 to about 2 eV, so such a step can be far too slow. A larger ligand breaks down only by the one or two routes that a rough search with the learned potential PET-MAD found easiest, and takes H in one order. That choice matters: for one Ru precursor, adding other cycles' carbon fragments cut the growth 7 to 600 times, and the precursor's own deposition thousands of times.", "rates": "Harmonic transition-state theory, on the adsorbates' own modes less a saddle's lowest, with those under 50 cm⁻¹ raised to that, and ideal gases with their full entropy. There's no tunnelling, and equivalent paths count once. Diffusion and a molecule's landing in its adsorbed state are assumed to have no barrier. An atom joins or leaves a solid, with no barrier, as a bare adatom. On a flat face a lone one usually lies well above the solid, so the last ligand may leave more easily at a real step or island. A metal atom can also do so with one of the face's O, as at a kink, and in a further run with one halogen. Either can give etching, which may or may not be real. Where DFT's layers of a compound film's own elements, or of Al or Zn, gather into islands, atoms also pass straight between those and the solids, which can speed etching as well as growth, though a step's values are a lone adatom's. Other atoms first have to leave theirs.", "simulation": "Our own mean-field rate equations, with 15 sites a nm² and nothing fitted to measurements, ran from the clean face for up to 100 cycles. Residues can go on building up for thousands, so even a growth that isn't marked as still changing may later fall, or stop. By-products never return, one with a metal, Si or B but no C or H leaves no faster than its vapour pressure in that functional allows (where it isn't also a reactant, and the calculated solids and 100 Pa of O2 can make it up; RPBE's is often many powers of ten above the others', and can give false etching), and the face keeps its structure. In a cycle, residues stay on top and block the face, and a solid that their chemical potentials favour is only noted. The precursor was also run by itself, on the steps that all its cycles on this face share, and once more with its metal's carbides, nitrides, oxides and phosphides free to grow and one atomic layer of the film within reach. Any carbon of its own can also become graphite, with no barrier, in a third such run, and in no other. In those three its own O, and its N except on a nitride, are crowded as its other fragments are. No other solid has a surface of its own, so the model can miss the growth of an oxide that ends a real window. The cycles ended sooner only where they repeated exactly, or were very slow to integrate. Any others are marked as still changing if their deposit varied by over 5% plus 0.005 atoms a nm² in the last 30, unless they swing. A swing's mean can depend on the time steps. Si or B that nothing takes up stays adsorbed, so its dose limits itself by assumption. Bare foreign adatoms that are under 1e-20 a site name no solid, unless the face also holds islands of them, or bare carbon chains.", "crowding": "A fragment's binding weakens as in DFT's layers of it, or of one with the same two or more atoms other than H, and steeply beyond the densest, which a small cell can make too sharp for a large ligand. Any other, and NH3, is raised by the layer's spreading pressure times its van der Waals footprint, and if it's volatile by at most its binding. Any attraction in DFT's layers is left out, unless single atoms gather into islands. A gas with a calculated vapour pressure counts as volatile above 1e-4 Pa, a sharp switch that can itself start or stop the growth. Only this cycle's own layers lend their curves, so another cycle on this face may crowd the same fragment differently. A molecule that may lie on top of the layer takes almost no room, so one that evaporates slowly can pile up past a layer. A metal complex's saddle is raised as its reactants are, and any other by the mean of its two sides. There are no hydrogen bonds between unlike species, so NH3 and H2O are hindered too much. In 5678 of our rev-vdW-DF2 calculations of a fragment or a saddle in a layer of another, made after this rule was chosen, the mean rise was 0.52 eV, and 0.80 eV by this rule, whose mean error was 0.50 eV (77% of the rises' mean size). 40% of those layers were of O, CO, Cl or F, and 75% on pure metals. A full layer can jam, since a step's products need their whole size in it, which can give a false lack of growth. Growth can be very sensitive to those sizes: making one residue 7% smaller cut one cycle's a hundredfold, and giving fragments that differ only in H their own sizes, in place of one, moved some onsets by over 200 K, in several functionals alike. The model also assumes that H crowds only H, that bare metal atoms crowd only each other, that a co-reactant's own O, N, halogen, Si, B, Al or Zn species crowd only each other (but for O beside a halide or oxide precursor), and that all the rest crowd each other. In DFT's layers those groups do crowd each other. The assumption stands in for a real layer's defects and for reactions on top of it, so the groups' amounts can add up to more than a real face holds. One further run has a single group. Where a layer was calculated in two cells, and its lone fragment binds more strongly in the wider one than in the narrower, that gain is left out, as is any smaller repulsion."}, "checks_against_measurements": ["This model missed our pass mark against published processes (70% of each outcome right, and temperatures within 50 K, better than guessing their median and 75% in order). So did an earlier version, whose cases guided its changes. It ran at its own doses, on flat faces, and is fitted to no case, but wasn't built blind to any. Growth counted, self-limited or not, at any temperature that the paper tried, unless one foreign solid stayed favoured. The figures are rev-vdW-DF2's. Its new cases are too few for a pass. Of 6 processes that grew the metal, it grew it in 3, but all of those are just old cases with one more dose. In 6 that grew an oxide or a nitride, it grew no metal, but nothing else either. For 7 precursors, its temperatures of decomposition were a mean 219 K from the published ones (42% of the absolute temperature; +162 K with its sign), or 120 K (23%; +40 K) if their carbon can become graphite, against 85 K for guessing their median. Many of the published ones are only upper bounds, and one is disputed. On the old cases, which are no test of the changes, it grew the metal in 19 of the 24 that did (RPBE in 4, and rev-vdW-DF2 in 2 if every adsorbate crowds every other), and wrongly in 3 of the 11 that didn't. It was off by 78 K (16%; +58 K) in 18 lowest reported temperatures of growth, against 47 K for guessing, and by 267 K (50%; +255 K) in 8 of decomposition, or 126 K (24%; +37 K) with graphite, against 86 K. Temperatures outside 50 to 650 °C count as those ends, and without graphite 9 of the 15 precursors didn't decompose below 650 °C. Most of the processes that grew the metal burn the ligands of Ru, Rh or Ir, and none confirms the model's growth from a chloride, or of a silicide or an aluminide.", "The model also missed our pass mark on published processes for Co, Cu, Ni, Pt, W and four nitrides, with no silicide or aluminide among them. They were listed beforehand, but the model was then changed after runs on closely related cycles, and a few weren't calculated. In rev-vdW-DF2 it grew the metal in 13 of 15 that did (7 if every adsorbate crowds every other, and 4 in RPBE), though two of those were only a Cu precursor's own decomposition. The count stayed at 13 until more of nitrogen's steps were added, which made it 14, but that came after these results had been seen, so the gain is no test. It grew the metal in just 2 of 12 more that had been set aside as poorer tests. It grew a conducting nitride in 2 of 10 that did, and only from 450 °C. Of 28 that gave an oxide, another nitride or nothing, it wrongly grew the conductor in 11 (4 with that crowding), and nothing in 14. With O₂ or O₃ as the only co-reactant, all 12 processes of Co, Cu, Ni and W really gave oxides, but it gave the metal in 7. It was off by a mean 122 K (23% of the absolute temperature; +89 K with its sign) in 11 lowest reported temperatures of growth, most of all on the nitrides, against 79 K for guessing their median. In 11 temperatures of decomposition, many only bounds and none on Cu or Ni, it was off by 264 K (51%; +264 K), or 135 K (26%; +84 K) with graphite, against 66 K. Those figures count as 650 °C the 2 that didn't grow below that, and the 7 that didn't decompose (1 with graphite).", "Against the tabulated enthalpies of 26 whole reactions of 12 precursors (halides, carbonyls and RuO₄), for each molecule of precursor, the mean absolute error was 1.57 eV (47% of the mean size) in rev-vdW-DF2, 1.59 (47%) in r²SCAN+rVV10, 1.94 (57%) in optB88-vdW and 1.76 (52%) in RPBE. Every one was too far uphill in every method, so the methods' spread doesn't show this error. VASP repeated three of them in all but RPBE, and was a further 0.05 to 0.36 eV uphill (2% to 13% of the error). In rev-vdW-DF2, 93 differences between them of over 0.3 eV (5.1 on average) were 15% off, and 95% had the right sign. So rev-vdW-DF2 missed our pass mark (0.5 eV and 15%). For 3 that burn two precursors' ligands, the mean absolute error was 5.53 eV (8.9% of the mean size) in rev-vdW-DF2, 4.46 (7.1%) in r²SCAN+rVV10, 5.67 (9.1%) in optB88-vdW and 4.88 (7.8%) in RPBE. So rev-vdW-DF2 missed our pass mark (the same).", "Against 15 barriers of small molecules on Ru, Rh, Ir and NiAl, derived from measurements (three are those of functionals that match molecular beams, one of them RPBE), the mean absolute error was 0.41 eV (46% of the mean size) in rev-vdW-DF2, 0.50 (55%) in r²SCAN+rVV10, 0.35 (39%) in optB88-vdW and 0.16 (18%) in RPBE. On average rev-vdW-DF2 put the 7 from the gas 0.56 eV (77%) too low, the 5 splittings on the surface 0.29 eV (31%) too low and the 3 recombinations 0.28 eV (22%) too high. In rev-vdW-DF2, 29 differences between them of over 0.2 eV (0.87 on average) were 58% off, and 86% had the right sign. So rev-vdW-DF2 missed our pass mark (0.2 eV and 25%, with differences under 50% off and 85% right in sign). RPBE met it. Trends between faces are barely tested. No measured case had a halogen, a precursor or a large ligand, or was on Mo or a silicide.", "Against 9 binding energies of H, O and small molecules on Ru, Rh and Ir, derived from measurements, the mean absolute error was 0.33 eV (29% of the mean size) in rev-vdW-DF2, 0.49 (43%) in r²SCAN+rVV10, 0.33 (29%) in optB88-vdW and 0.29 (25%) in RPBE. In rev-vdW-DF2, all of them were too strong. RPBE's error is mostly that of NH₃ and two alkanes, which it binds too weakly or not at all. In rev-vdW-DF2, 7 differences between them of over 0.2 eV (0.61 on average) were 25% off, and 100% had the right sign. So rev-vdW-DF2 missed our pass mark (0.2 eV and 25%, with differences under 50% off and 85% right in sign). Trends between faces are barely tested. No measured case had a halogen, a precursor or a large ligand, or was on Mo or a compound."], "this_network": {"fragments": 75, "steps": {"with a saddle": 100, "with no saddle on their lowest proposed path": 1, "with an estimated top": 2, "dropped, since a fragment of theirs falls apart by itself": 5, "left out for want of a value": 1}, "layers": 15, "left_out": ["CH3NH2* → CH3* + NH2*"]}, "how_steps_are_given": "Each functional's list is the reaction energy and the barrier (electronic, in eV), and log10 of the rate constant per second at 200, 300 and 400 °C. All are for the bare face, and count from reactants that lie apart, so crowding changes them. A rate is the constant times each reactant's coverage, and a landing's is for one site at its dose's pressure. The bonds and the prefactor are rev-vdW-DF2's, and the prefactor goes with the electronic barrier at 300 °C. The lists of fastest steps rank only scissions, chosen transfers and desorption, and not additions or most other reverse steps, which may be faster.", "cycle": {"simulation": "rev-vdW-DF2's at 400 °C", "outcome": "no growth of Co, with solid SiC favoured", "route": "A closed route for one unit of film, which doesn't run at any useful rate. It's pieced together from the commonest steps in any of that simulation's cycles, with a preference for taking up a co-reactant and for ordinary by-products.", "net": {"reaction": "Co(iPr-amd)2(g) + Si2H6(g) → Co(s) + 2 SiH3N(C(CH3)(NCH(CH3)2))(CH(CH3)2)(g)", "electronic energy, and free energy at 200, 300 and 400 °C with each gas at 1 bar, in eV": {"rev-vdW-DF2": [-2.42, -2.39, -2.4, -2.4], "r²SCAN+rVV10": [-1.91, -1.88, -1.88, -1.89], "optB88-vdW": [-2.28, -2.25, -2.26, -2.26], "RPBE": [-1.94, -1.91, -1.92, -1.92]}, "agreement": "The functionals agree on the sign at 300 °C, where they differ by up to 0.52 eV, or 25% of its mean size.", "by_other_methods": {"about": "Enthalpy at 298 K, partly from measurement. The gases and the solid's free atoms are in each method, in Gaussians, with rev-vdW-DF2's vibrations. The atoms condense by their elements' measured enthalpies of sublimation (CRC Handbook, 2000), and a compound forms from its elements in rev-vdW-DF2. It has no spin–orbit coupling, whose lowering of a heavy atom would put deposition further downhill. No rate or simulation uses it. Against the tabulated enthalpies of 12 reductions of gaseous halides and oxides by H₂, the mean absolute error was 0.46 eV (20% of the mean size) in ωB97M-V, 0.55 (23%) in ωB97M(2) and 0.35 (15%) in CCSD(T). So ωB97M-V missed our pass mark (0.5 eV and 15%). On the 26 reactions by which the slabs' methods were checked, the mean absolute error was 0.72 eV (21% of the mean size) in ωB97M-V, 0.85 (25%) in ωB97M(2) and 0.32 (9.4%) in CCSD(T). On the 3 that burn ligands, the mean absolute error was 1.68 eV (2.7% of the mean size) in ωB97M-V, 1.68 (2.7%) in ωB97M(2) and 0.32 (2.1%) in CCSD(T) (on the 1 that gave a value). No scored case had Rh or Ir. The double hybrid ωB97M(2) can break down on Ni and Co complexes: it gives 4.0 eV for Ni(CO)4 → Ni + 4 CO, over twice CCSD(T)'s 1.9. No scored case had Co.", "enthalpy_at_25_°C_eV": {"ωB97M-V": -2.03, "ωB97M(2)": -1.74}}}, "doses": [{"dose": "Co(iPr-amd)2", "sum": "Co(iPr-amd)2(g) + 6 CHC* + 2 Si* → Co(s) + 2 SiH3N(C(CH3)(NCH(CH3)2))(CH(CH3)2)(g) + 12 C*", "steps": [{"step": "Co(iPr-amd)2(g) → Co(iPr-amd)2*", "rev-vdW-DF2": [-3.02, 0.0, 3.6, 3.6, 3.6], "r²SCAN+rVV10": [-3.11, 0.0, 3.6, 3.6, 3.6], "optB88-vdW": [-3.23, 0.0, 3.6, 3.6, 3.6], "RPBE": [1.28, 1.28, -18.5, -16.0, -14.3]}, {"step": "Co(iPr-amd)2* → Co(iPr-amd)* + iPr-amd*", "note": "Its top is the highest of several saddles.", "rev-vdW-DF2": [-0.56, 0.71, 5.1, 6.4, 7.3], "r²SCAN+rVV10": [-0.61, 0.5, 7.5, 8.3, 8.9], "optB88-vdW": [-0.42, 0.79, 4.3, 5.7, 6.7], "RPBE": [-0.76, 1.03, 1.7, 3.6, 4.9], "bonds_at_the_saddle": "Co–N 2.87 Å", "log10_prefactor": 12.7}, {"step": "Co(iPr-amd)* → Co* + iPr-amd*", "rev-vdW-DF2": [0.1, 0.55, 6.9, 7.9, 8.6], "r²SCAN+rVV10": [0.1, 0.55, 6.8, 7.8, 8.5], "optB88-vdW": [0.12, 0.57, 6.7, 7.7, 8.4], "RPBE": [0.16, 0.85, 3.7, 5.3, 6.4], "bonds_at_the_saddle": "Co–N 2.61 Å", "log10_prefactor": 12.7}, {"step": "CHC* → C2* + H*", "times": "6", "rev-vdW-DF2": [0.48, 1.22, 1.7, 3.8, 5.3], "r²SCAN+rVV10": [0.34, 1.28, 1.1, 3.3, 4.9], "optB88-vdW": [0.49, 1.25, 1.4, 3.5, 5.1], "RPBE": [0.53, 1.31, 0.8, 3.1, 4.7], "bonds_at_the_saddle": "C–H 1.69 Å", "log10_prefactor": 14.6}, {"step": "C2* → 2 C*", "times": "6", "rev-vdW-DF2": [0.29, 1.45, -2.0, 0.7, 2.5], "r²SCAN+rVV10": [1.29, 2.15, -9.4, -5.5, -2.7], "optB88-vdW": [0.31, 1.49, -2.4, 0.3, 2.2], "RPBE": [0.58, 1.64, -4.0, -1.0, 1.1], "bonds_at_the_saddle": "C–C 1.90 Å", "log10_prefactor": 13.4}, {"step": "Si* + H* → SiH*", "times": "2", "rev-vdW-DF2": [0.16, 6.2, 7.5, 8.4], "r²SCAN+rVV10": [0.1, 0.6, 7.0, 8.1, 8.9], "optB88-vdW": [0.11, 0.63, 6.7, 7.9, 8.7], "RPBE": [-0.01, 0.54, 7.7, 8.7, 9.4], "bonds_at_the_saddle": "Si–H 1.54 Å", "log10_prefactor": 13.4}, {"step": "SiH* + 2 H* → SiH3*, with no saddle by assumption", "times": "2", "note": "Many starts of SiH3* fell apart as they relaxed on the learned potential PET-MAD, so the simulation lets it split and rejoin with no saddle, beside any path that has one. DFT didn't test that.", "reaction_energy_eV": {"rev-vdW-DF2": 0.42, "r²SCAN+rVV10": 0.36, "optB88-vdW": 0.41, "RPBE": 0.39}}, {"step": "iPr-amd* + SiH3* → SiH3N(C(CH3)(NCH(CH3)2))(CH(CH3)2)*", "times": "2", "note": "Its top isn't a converged saddle, but is held where a learned potential's was. In DFT further bonds parted beyond its top.", "rev-vdW-DF2": [2.25, -14.6, -9.8, -6.4], "r²SCAN+rVV10": [2.35, 2.59, -15.0, -10.1, -6.7], "optB88-vdW": [1.94, 2.29, -11.8, -7.4, -4.4], "RPBE": [0.82, 1.75, -6.0, -2.7, -0.3], "log10_prefactor": 12.7}, {"step": "SiH3N(C(CH3)(NCH(CH3)2))(CH(CH3)2)* → SiH3N(C(CH3)(NCH(CH3)2))(CH(CH3)2)(g)", "times": "2", "rev-vdW-DF2": [0.52, 0.52, 12.5, 13.1, 13.1], "r²SCAN+rVV10": [0.7, 0.7, 10.5, 11.7, 12.5], "optB88-vdW": [0.71, 0.71, 10.4, 11.6, 12.5], "RPBE": [0.0, 13.0, 13.1, 13.1], "log10_prefactor": 17.6}, {"step": "Co* → Co(s)", "reaction_energy_eV": {"rev-vdW-DF2": -1.03, "r²SCAN+rVV10": -0.95, "optB88-vdW": -0.98, "RPBE": -0.94}}]}, {"dose": "Si2H6", "sum": "Si2H6(g) + 12 C* → 6 CHC* + 2 Si*", "steps": [{"step": "Si2H6(g) → 2 SiH2* + 2 H*", "note": "No minimum was found for Si2H6*, whose pieces stand for it.", "rev-vdW-DF2": [-3.87, 0.0, 5.0, 5.0, 4.9], "r²SCAN+rVV10": [-3.79, 0.0, 5.0, 5.0, 4.9], "optB88-vdW": [-3.47, 0.0, 5.0, 5.0, 4.9], "RPBE": [-2.35, 0.0, 5.0, 5.0, 4.9]}, {"step": "SiH2* → SiH* + H*", "times": "2", "note": "Its lowest proposed path had no saddle. Any further barrier is the height of a pose on that path over the lowest one.", "rev-vdW-DF2": [-0.21, 0.48, 8.5, 9.5, 10.2], "r²SCAN+rVV10": [-0.18, 0.41, 9.2, 10.1, 10.7], "optB88-vdW": [-0.21, 0.4, 9.3, 10.2, 10.8], "RPBE": [-0.21, 0.33, 10.1, 10.8, 11.3], "log10_prefactor": 13.7}, {"step": "SiH* → Si* + H*", "times": "2", "rev-vdW-DF2": [-0.16, 7.9, 8.8, 9.5], "r²SCAN+rVV10": [-0.1, 0.5, 8.0, 8.9, 9.6], "optB88-vdW": [-0.11, 7.9, 8.8, 9.5], "RPBE": [0.01, 0.55, 7.5, 8.5, 9.2], "bonds_at_the_saddle": "Si–H 1.54 Å", "log10_prefactor": 13.3}, {"step": "2 C* → C2*", "times": "6", "rev-vdW-DF2": [-0.29, 1.16, 1.1, 3.2, 4.8], "r²SCAN+rVV10": [-1.29, 0.87, 4.3, 5.9, 7.0], "optB88-vdW": [-0.31, 1.18, 0.9, 3.1, 4.6], "RPBE": [-0.58, 1.06, 2.2, 4.2, 5.5], "bonds_at_the_saddle": "C–C 1.90 Å", "log10_prefactor": 13.5}, {"step": "C2* + H* → CHC*", "times": "6", "rev-vdW-DF2": [-0.48, 0.74, 5.9, 7.3, 8.3], "r²SCAN+rVV10": [-0.34, 0.94, 3.8, 5.6, 6.8], "optB88-vdW": [-0.49, 0.76, 5.7, 7.1, 8.1], "RPBE": [-0.53, 0.78, 5.5, 7.0, 8.0], "bonds_at_the_saddle": "C–H 1.69 Å", "log10_prefactor": 13.9}]}]}, "competing_reactions": {"fastest_steps_of_each_reactant_and_ligand": {"Co(iPr-amd)2*": [{"step": "Co(iPr-amd)2* → Co(iPr-amd)* + iPr-amd*", "values": "as above"}, {"step": "Co(iPr-amd)2* + H* → Co(iPr-amd)* + HiPr-amd*", "note": "Its top is the highest of several saddles.", "rev-vdW-DF2": [-0.19, 0.98, 4.2, 6.0, 7.2], "r²SCAN+rVV10": [0.05, 1.07, 3.2, 5.2, 6.5], "optB88-vdW": [-0.04, 0.98, 4.2, 6.0, 7.2], "RPBE": [-0.2, 0.74, 6.7, 8.0, 9.0], "bonds_at_the_saddle": "Co–N 3.71 Å, N–H 1.45 Å", "log10_prefactor": 14.6}, {"step": "Co(iPr-amd)2* → Co(CH3CH(CH2)NC(CH3)NCH(CH3)CH3)(iPr-amd)* + H*", "rev-vdW-DF2": [-0.93, 0.87, 2.9, 4.3, 5.2], "r²SCAN+rVV10": [-0.93, 1.16, -0.2, 1.7, 3.1], "optB88-vdW": [-0.76, 1.03, 1.1, 2.8, 4.0], "RPBE": [-0.38, 1.54, -4.3, -1.6, 0.2], "bonds_at_the_saddle": "C–H 1.52 Å", "log10_prefactor": 11.9}, {"step": "Co(iPr-amd)2* → Co(iPr-amd)2(g)", "rev-vdW-DF2": [3.02, 3.02, -10.8, -5.1, -1.2], "r²SCAN+rVV10": [3.11, 3.11, -11.7, -5.9, -1.8], "optB88-vdW": [3.23, 3.23, -12.9, -6.9, -2.7], "RPBE": [-1.28, 0.0, 13.0, 13.1, 13.1], "log10_prefactor": 21.4}], "iPr-amd*": [{"step": "iPr-amd* → CH3CH(CH2)NC(CH3)NCH(CH3)CH3* + H*", "rev-vdW-DF2": [-0.18, 0.77, 5.5, 6.6, 7.4], "r²SCAN+rVV10": [-0.29, 0.87, 4.4, 5.7, 6.7], "optB88-vdW": [0.01, 0.94, 3.7, 5.1, 6.2], "RPBE": [0.35, 1.31, -0.3, 1.9, 3.4], "bonds_at_the_saddle": "C–H 1.58 Å", "log10_prefactor": 13.4}]}, "the_precursor_alone": {"about": "One dose and purge of the precursor on the clean face at 400 °C, in rev-vdW-DF2's simulation.", "gases_given_off_less_taken_up_per_nm2": {"H2(g)": 14, "HCN(g)": 3.7, "Co(iPr-amd)2(g)": -0.97, "CH3CN(g)": 0.11, "HiPr-amd(g)": 0.014}, "left_on_each_nm2": {"C*": 11, "C2*": 0.18, "CN*": 0.071}, "one_of_its_routes": "Co(iPr-amd)2(g) → Co(s) + 4 HCN(g) + 15 H2(g) + 12 C*", "steps": [{"step": "Co(iPr-amd)2(g) → Co(iPr-amd)2*", "values": "as above"}, {"step": "Co(iPr-amd)2* → Co(iPr-amd)* + iPr-amd*", "values": "as above"}, {"step": "Co(iPr-amd)* → Co* + iPr-amd*", "values": "as above"}, {"step": "iPr-amd* → CH3CH(CH2)NC(CH3)NCH(CH3)CH3* + H*", "times": "2", "values": "as above"}, {"step": "CH3CH(CH2)NC(CH3)NCH(CH3)CH3* → CH3CH(CH)NC(CH3)NCH(CH3)CH3* + H*", "times": "2", "rev-vdW-DF2": [-0.08, 0.54, 8.9, 9.7, 10.3], "r²SCAN+rVV10": [0.06, 0.83, 5.8, 7.2, 8.1], "optB88-vdW": [-0.08, 0.58, 8.4, 9.3, 10.0], "RPBE": [-0.18, 0.65, 7.7, 8.7, 9.5], "bonds_at_the_saddle": "C–H 1.70 Å", "log10_prefactor": 14.5}, {"step": "CH3CH(CH)NC(CH3)NCH(CH3)CH3* → CH3CH(CH)NC(CH3)NCH(CH2)CH3* + H*", "times": "2", "rev-vdW-DF2": [-0.06, 0.74, 6.5, 7.6, 8.4], "r²SCAN+rVV10": [-0.07, 0.92, 4.6, 6.0, 7.0], "optB88-vdW": [0.13, 0.82, 5.6, 6.9, 7.8], "RPBE": [0.39, 0.95, 4.2, 5.7, 6.8], "bonds_at_the_saddle": "C–H 1.57 Å", "log10_prefactor": 14.1}, {"step": "CH3CH(CH)NC(CH3)NCH(CH2)CH3* → CH3CH(CH)NC(CH3)NCH(CH)CH3* + H*", "times": "2", "rev-vdW-DF2": [-0.2, 0.56, 8.6, 9.4, 10.0], "r²SCAN+rVV10": [-0.4, 0.76, 6.4, 7.6, 8.5], "optB88-vdW": [-0.17, 0.52, 8.9, 9.7, 10.3], "RPBE": [-0.14, 0.48, 9.4, 10.1, 10.6], "bonds_at_the_saddle": "C–H 1.68 Å", "log10_prefactor": 14.3}, {"step": "CH3CH(CH)NC(CH3)NCH(CH)CH3* → CH3CH(C)NC(CH3)NCH(CH)CH3* + H*", "times": "2", "rev-vdW-DF2": [-0.09, 0.48, 9.0, 9.8, 10.3], "r²SCAN+rVV10": [0.47, 0.93, 4.2, 5.8, 6.9], "optB88-vdW": [-0.09, 0.5, 8.8, 9.6, 10.2], "RPBE": [-0.13, 8.7, 9.5, 10.1], "bonds_at_the_saddle": "C–H 1.59 Å", "log10_prefactor": 14.0}, {"step": "CH3CH(C)NC(CH3)NCH(CH)CH3* → CH3CH(CH)NC(CH3)N* + CH3CHC*", "times": "2", "rev-vdW-DF2": [-0.54, 0.58, 7.8, 8.8, 9.5], "r²SCAN+rVV10": [-0.9, 0.26, 11.3, 11.6, 11.9], "optB88-vdW": [-0.5, 0.62, 7.4, 8.4, 9.2], "RPBE": [-0.53, 0.82, 5.2, 6.7, 7.7], "bonds_at_the_saddle": "C–N 2.01 Å", "log10_prefactor": 13.9}, {"step": "CH3CH(CH)NC(CH3)N* → CH3CH(C)NC(CH3)N* + H*", "times": "2", "rev-vdW-DF2": [-0.21, 0.53, 8.7, 9.5, 10.1], "r²SCAN+rVV10": [0.38, 0.8, 5.9, 7.2, 8.1], "optB88-vdW": [-0.24, 0.57, 8.3, 9.2, 9.8], "RPBE": [-0.41, 0.62, 7.7, 8.7, 9.4], "bonds_at_the_saddle": "C–H 1.69 Å", "log10_prefactor": 14.2}, {"step": "CH3CH(C)NC(CH3)N* → CH3C(N)N* + CH3CHC*", "times": "2", "rev-vdW-DF2": [-0.18, 0.75, 6.0, 7.3, 8.2], "r²SCAN+rVV10": [-0.38, 0.47, 8.9, 9.7, 10.2], "optB88-vdW": [-0.1, 0.81, 5.3, 6.7, 7.7], "RPBE": [0.06, 1.08, 2.4, 4.3, 5.7], "bonds_at_the_saddle": "C–N 2.04 Å", "log10_prefactor": 13.8}, {"step": "CH3C(N)N* → CH3CN* + N*", "times": "2", "rev-vdW-DF2": [-0.34, 0.81, 5.2, 6.7, 7.7], "r²SCAN+rVV10": [-0.01, 1.06, 2.5, 4.4, 5.8], "optB88-vdW": [-0.33, 0.78, 5.4, 6.8, 7.8], "RPBE": [-0.22, 0.84, 4.9, 6.4, 7.5], "bonds_at_the_saddle": "C–N 1.96 Å", "log10_prefactor": 13.7}, {"step": "CH3CHC* → CH2CHC* + H*", "times": "4", "rev-vdW-DF2": [-0.06, 0.84, 5.1, 6.4, 7.4], "r²SCAN+rVV10": [-0.16, 0.99, 3.6, 5.1, 6.3], "optB88-vdW": [0.1, 0.95, 4.1, 5.5, 6.6], "RPBE": [0.33, 1.13, 2.0, 3.9, 5.2], "bonds_at_the_saddle": "C–H 1.57 Å", "log10_prefactor": 13.9}, {"step": "CH2CHC* → CHCHC* + H*", "times": "4", "rev-vdW-DF2": [-0.05, 0.45, 9.6, 10.2, 10.7], "r²SCAN+rVV10": [0.1, 7.3, 8.3, 9.1], "optB88-vdW": [-0.01, 0.5, 9.0, 9.8, 10.3], "RPBE": [0.05, 0.56, 8.4, 9.3, 9.9], "bonds_at_the_saddle": "C–H 1.66 Å", "log10_prefactor": 14.2}, {"step": "CH3CN* → CH2CN* + H*", "times": "2", "rev-vdW-DF2": [0.39, 0.87, 5.1, 6.4, 7.4], "r²SCAN+rVV10": [0.44, 1.07, 2.9, 4.7, 5.9], "optB88-vdW": [0.45, 0.96, 4.0, 5.6, 6.7], "RPBE": [0.56, 1.07, 2.9, 4.6, 5.9], "bonds_at_the_saddle": "C–H 1.60 Å", "log10_prefactor": 14.0}, {"step": "CH2CN* → CHCN* + H*", "times": "2", "rev-vdW-DF2": [0.15, 0.84, 5.3, 6.6, 7.6], "r²SCAN+rVV10": [0.02, 0.94, 4.2, 5.8, 6.8], "optB88-vdW": [0.22, 0.9, 4.6, 6.1, 7.1], "RPBE": [0.3, 0.96, 4.0, 5.6, 6.7], "bonds_at_the_saddle": "C–H 1.59 Å", "log10_prefactor": 14.0}, {"step": "CHCHC* → CHC* + CH*", "times": "4", "rev-vdW-DF2": [-0.07, 0.83, 4.9, 6.4, 7.4], "r²SCAN+rVV10": [-0.01, 0.93, 3.8, 5.5, 6.6], "optB88-vdW": [-0.05, 0.88, 4.4, 5.9, 7.1], "RPBE": [-0.01, 0.91, 4.1, 5.7, 6.8], "bonds_at_the_saddle": "C–C 2.00 Å", "log10_prefactor": 13.7}, {"step": "CHCN* → CN* + CH*", "times": "2", "rev-vdW-DF2": [-0.37, 0.61, 6.1, 7.2, 8.0], "r²SCAN+rVV10": [-0.04, 0.8, 4.1, 5.6, 6.6], "optB88-vdW": [-0.41, 0.58, 6.4, 7.5, 8.2], "RPBE": [-0.31, 5.5, 6.7, 7.6], "bonds_at_the_saddle": "C–C 2.24 Å", "log10_prefactor": 12.6}, {"step": "CHC* → CH* + C*", "times": "4", "rev-vdW-DF2": [0.49, 1.36, -1.0, 1.4, 3.2], "r²SCAN+rVV10": [1.23, 1.84, -6.2, -2.9, -0.5], "optB88-vdW": [0.47, 1.36, -1.1, 1.3, 3.1], "RPBE": [0.66, 1.48, -2.4, 0.3, 2.2], "bonds_at_the_saddle": "C–C 1.91 Å", "log10_prefactor": 13.3}, {"step": "CH* → C* + H*", "times": "8", "rev-vdW-DF2": [0.28, 1.03, 3.3, 5.1, 6.3], "r²SCAN+rVV10": [0.4, 1.22, 1.3, 3.4, 4.9], "optB88-vdW": [0.33, 1.09, 2.7, 4.5, 5.9], "RPBE": [0.44, 1.2, 1.6, 3.6, 5.1], "bonds_at_the_saddle": "C–H 1.66 Å", "log10_prefactor": 14.2}, {"step": "CN* + H* → HCN*", "times": "2", "rev-vdW-DF2": [-0.03, 0.89, 4.2, 5.9, 7.0], "r²SCAN+rVV10": [0.04, 1.07, 2.4, 4.3, 5.7], "optB88-vdW": [-0.03, 0.91, 4.0, 5.7, 6.9], "RPBE": [-0.04, 0.91, 4.0, 5.7, 6.9], "bonds_at_the_saddle": "C–H 1.60 Å", "log10_prefactor": 13.7}, {"step": "CH* + N* → HCN*", "times": "2", "rev-vdW-DF2": [0.03, 1.24, -0.1, 2.2, 3.9], "r²SCAN+rVV10": [-0.79, 0.91, 3.4, 5.1, 6.3], "optB88-vdW": [0.06, 1.26, -0.3, 2.0, 3.7], "RPBE": [-0.16, 1.16, 0.8, 3.0, 4.5], "bonds_at_the_saddle": "C–N 1.89 Å", "log10_prefactor": 13.1}, {"step": "HCN* → HCN(g)", "times": "4", "rev-vdW-DF2": [1.91, 1.91, -3.1, 0.4, 2.8], "r²SCAN+rVV10": [2.08, 2.08, -4.9, -1.1, 1.5], "optB88-vdW": [1.76, 1.76, -1.4, 1.7, 3.9], "RPBE": [1.01, 1.01, 6.5, 8.3, 9.5], "log10_prefactor": 17.2}, {"step": "2 H* → H2*, with no saddle by assumption", "times": "15", "note": "Many starts of H2* fell apart as they relaxed on the learned potential PET-MAD, so the simulation lets it split and rejoin with no saddle, beside any path that has one. DFT didn't test that.", "reaction_energy_eV": {"rev-vdW-DF2": 0.81, "r²SCAN+rVV10": 0.94, "optB88-vdW": 0.78, "RPBE": 0.78}}, {"step": "H2* → H2(g)", "times": "15", "rev-vdW-DF2": [0.29, 0.29, 11.6, 12.0, 12.3], "r²SCAN+rVV10": [0.34, 0.34, 11.0, 11.6, 11.9], "optB88-vdW": [0.22, 0.22, 12.4, 12.7, 12.9], "RPBE": [0.02, 0.02, 13.0, 13.1, 13.1], "log10_prefactor": 14.6}, {"step": "Co* → Co(s)", "values": "as above"}]}, "by_thermodynamics": {"about": "Each reactant's most favourable overall reaction by itself or with the film, whatever its rate, among the calculated solids and this network's gases, by rev-vdW-DF2's free energy at 300 °C.", "Co(iPr-amd)2": {"reaction": "Co(iPr-amd)2(g) → Co(s) + 15/2 C(s) + 2 N2(g) + 17/2 CH4(g)", "electronic energy, and free energy at 200, 300 and 400 °C with each gas at 1 bar, in eV": {"rev-vdW-DF2": [-4.5, -11.55, -12.83, -14.09], "r²SCAN+rVV10": [-3.9, -10.94, -12.23, -13.49], "optB88-vdW": [-4.57, -11.61, -12.9, -14.16], "RPBE": [-5.61, -12.66, -13.94, -15.2]}, "agreement": "The functionals agree on the sign at 300 °C, where they differ by up to 1.71 eV, or 13% of its mean size."}, "Si2H6": {"reaction": "4 Co(s) + Si2H6(g) → 2 Co2Si(s) + 3 H2(g)", "electronic energy, and free energy at 200, 300 and 400 °C with each gas at 1 bar, in eV": {"rev-vdW-DF2": [-3.2, -4.14, -4.31, -4.49], "r²SCAN+rVV10": [-2.59, -3.53, -3.71, -3.88], "optB88-vdW": [-2.74, -3.68, -3.85, -4.03], "RPBE": [-2.51, -3.45, -3.62, -3.8]}, "agreement": "The functionals agree on the sign at 300 °C, where they differ by up to 0.69 eV, or 18% of its mean size."}}, "decomposition_in_the_gas": {"method": "Single points in Gaussian bases in our DFT code, on PBE0-D3(BJ) structures, for the single steps that a search with the learned potential OrbMol-v2 found likeliest. Saddles have transition-state theory's rates, and bonds that break without one a ceiling, from rejoining at every collision. The rates are for 10 Pa of the vapour in 100 Pa of N2, and are forward ones alone, so less is lost where the products rejoin. Surfaces, chains and routes of several steps aren't counted, and can be far faster. Against 5 measured rates of silanes' and aluminium alkyls' eliminations at high pressure, the rates were off by a mean factor of 18.1 in ωB97M-V, 19.8 in PBE0-D3(BJ) and 86.0 in r²SCAN-D4. As free-energy barriers, in ωB97M-V, 8 differences between them of over 0.2 eV (0.68 on average) were 29% off, and 100% had the right sign. So ωB97M-V missed our pass mark (tenfold, with differences under 50% off and 85% right in sign). No transition metal's rate was checked, nor the slowing at low pressure. These rates aren't in the simulation.", "Co(iPr-amd)2": {"fastest_at_400_°C": "Co(iPr-amd)2 → CoH(iPr-amd) + CH3CH(CH3)NC(CH3)NC(CH3)CH3", "log10 of the calculated channels' forward rate per second at 200, 300 and 400 °C": {"ωB97M-V": [-5.5, -2.3, 0.0], "PBE0-D3(BJ)": [-6.2, -1.9, 0.3], "r²SCAN-D4": [-5.7, -0.9, 1.3], "ωB97M(2)": [-6.5, -2.5, -0.1]}}, "Si2H6": {"fastest_at_400_°C": "Si2H6 → SiH4 + SiH2", "doubts": ["Some of these results are doubtful; see the notes after them."], "log10 of the calculated channels' forward rate per second at 200, 300 and 400 °C": {"ωB97M-V": [-7.6, -3.8, -1.2], "PBE0-D3(BJ)": [-9.8, -5.4, -2.5], "r²SCAN-D4": [-9.9, -5.5, -2.6], "ωB97M(2)": [-8.0, -4.1, -1.5], "CCSD(T)": [-8.0, -4.1, -1.5]}, "notes_on_the_results": {"doubts": ["This molecule is one of the check's. At 327 °C and high pressure, ωB97M-V's rate for single molecules is 25 times too fast."]}}}}, "simulated_growth": {"about": "Simulated every 25 °C. Growth is the metal's atoms a nm² in the last cycle, and counts from 0.15. It's unlimited, as in chemical vapour deposition, if it's over 30 or if a dose of the precursor by itself still deposits over a quarter as much after 200 to 1,900 s of it, on the shared steps, which lack any traps or routes that this cycle's add. That deposit may then still be changing, by tenfold or more. What one reactant deposits otherwise is named at about that share, and etching is a net loss of the metal. Such rates assume an endless supply of gas. Self-limited growth needn't be saturated, since the cycle may clear the residues that stop a reactant by itself. A window is where growth is self-limited, the metal's share of the deposit is within 9 at.% of the film's, the precursor doesn't go on depositing with its residues, and no foreign solid is named. One is named only if it's favoured at the end of every dose (in unlimited growth, of the precursor's), among the elements and the incomplete set of compounds, nearly all binary, that were calculated. The face also has to hold over one atom a nm² of each of its foreign elements, even if only in whole ligands, so a solid may be favoured within a window too. Of several, the one that gains most for each of its atoms is named, though another may be more stable. All four functionals put every checked deposition from a halide, a carbonyl or RuO4 too far uphill, by about half of its enthalpy's mean size, so a lack of growth, or etching, may be false even where they agree.", "doubt": "As the precursor lands, a ligand already lets go of much of its hold on the metal, so its binding includes that, and its first barriers aren't those of the whole molecule. Whether a search finds such a form is partly chance, and can make similar precursors' binding differ by over 2 eV. The precursor's carbon has no sink in the model's main runs, so any that stays shuts the face, and limits the growth by assumption. A lack of deposition by the precursor alone, or a window's upper end, is therefore no sign that it's stable. In the other limit, if its carbon can also become graphite with no barrier, which may be too easy, the precursor alone first goes on depositing at 375 °C in rev-vdW-DF2. Only bare C atoms and chains become graphite, so any other fragments can jam the face, and delay that by over 100 K. Each functional takes free Co(iPr-amd)2 at its own lowest spin, with 1 unpaired electron in rev-vdW-DF2, but 3 in r²SCAN+rVV10 and 3 in RPBE. On the face they all began from rev-vdW-DF2's spin, so one that favours another may bind it too weakly, by up to several tenths of an eV. Near or below the simulated amounts of C*, DFT's layers rebuild the face or react, so their saturation is unsure, and a real face may go on reacting.", "rev-vdW-DF2": {"outcomes": {"50 to 200 °C": "no growth of Co, with solid Si3N4 favoured", "225 to 650 °C": "no growth of Co, with solid SiC favoured"}, "°C": [100, 150, 200, 250, 300, 350, 400], "Co in a cycle": [0, 0, 0, 0, 0, 0, 0], "Co from the precursor alone, with no sink for its carbon": [0, 0, 0, 0, 0, 0, 0], "Co from the precursor alone, if its residues can form solids, and its carbon graphite, with no barrier": [0.0096, 0, 0, 0, 0.016, 0.1, 0.6], "C left in broken ligands by its first dose": [10, 9.6, 8.4, 8.7, 10, 12], "at_400_°C_where_the_cycles_give_no_growth": {"left_on_each_nm2": {"C*": 12, "C2*": 0.11}, "most_limiting_step": "The face is still slowly filling with C, of which the doses remove less than they bring."}}, "r²SCAN+rVV10": {"outcomes": {"50 to 175 °C": "no growth of Co, with solid Si3N4 favoured", "200 to 650 °C": "no growth of Co, with solid SiC favoured"}, "°C": [100, 150, 200, 250, 300, 350, 400], "Co in a cycle": [0, 0, 0, 0, 0, 0, 0], "Co from the precursor alone, with no sink for its carbon": [0, 0, 0, 0, 0, 0, 0], "Co from the precursor alone, if its residues can form solids, and its carbon graphite, with no barrier": [0, 0.03, 0.31, 2.1, 6.9, 28, 120], "C left in broken ligands by its first dose": [10, 8.7, 6.2, 7.0, 8.8, 9.4, 9.5], "at_400_°C_where_the_cycles_give_no_growth": {"left_on_each_nm2": {"C2*": 4.5}, "most_limiting_step": "The face is still slowly filling with C, of which the doses remove less than they bring."}}, "optB88-vdW": {"outcomes": {"50 to 175 °C": "no growth of Co, with solid Si3N4 favoured", "200 to 225 °C": "no growth of Co, with solid SiC favoured", "250 °C": "no growth of Co, with solid C favoured", "275 to 650 °C": "no growth of Co, with solid SiC favoured"}, "°C": [100, 150, 200, 250, 300, 350, 400], "Co in a cycle": [0, 0, 0, 0, 0, 0, 0], "Co from the precursor alone, with no sink for its carbon": [0, 0, 0, 0, 0, 0, 0], "Co from the precursor alone, if its residues can form solids, and its carbon graphite, with no barrier": [0.018, 0.026, 0.0083, 0, 0.018, 0.12, 0.72], "C left in broken ligands by its first dose": [10, 9.6, 9.4, 9.1, 8.8, 10, 12], "at_400_°C_where_the_cycles_give_no_growth": {"left_on_each_nm2": {"C*": 12, "C2*": 0.27}, "most_limiting_step": "The face is still slowly filling with C, of which the doses remove less than they bring."}}, "RPBE": {"outcomes": {"50 to 650 °C": "no growth of Co, with solid CoSi favoured"}, "°C": [100, 150, 200, 250, 300, 350, 400], "Co in a cycle": [0, 0, 0, 0, 0, 0, 0], "Co from the precursor alone, with no sink for its carbon": [0, 0, 0, 0, 0, 0, 0], "Co from the precursor alone, if its residues can form solids, and its carbon graphite, with no barrier": [0, 0, 0, 0, 0, 0, 0], "C left in broken ligands by its first dose": [0, 0, 0, 0, 0, 0, 0]}, "rev-vdW-DF2, if every adsorbate crowds every other": {"50 to 75 °C": "no growth of Co, with solid Si3N4 favoured", "100 to 200 °C": "no growth of Co, with solid C favoured", "225 to 650 °C": "no growth of Co, with solid CoSi favoured"}}, "one_simulated_cycle": {"about": "Cycle 100 of rev-vdW-DF2's simulation at 400 °C, on each nm². Only the largest amounts are given.", "doses": [{"dose": "Co(iPr-amd)2", "gases_given_off_less_taken_up": {"H2(g)": 0.0059}, "left_after_its_purge": {"Si*": 14, "C*": 12, "C2*": 0.11}}, {"dose": "Si2H6", "gases_given_off_less_taken_up": {}, "left_after_its_purge": {"Si*": 14, "C*": 12, "C2*": 0.11}}]}, "simulated_window_up_to_400_°C": {"rev-vdW-DF2": "none", "r²SCAN+rVV10": "none", "optB88-vdW": "none", "RPBE": "none", "agreement": "No functional has one.", "rev-vdW-DF2, if every adsorbate crowds every other": "none", "rev-vdW-DF2, if the steps whose tops weren't found have no barrier": "none"}}